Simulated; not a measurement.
{"formula": "NiPdP", "space_group": "P-62m", "property": "phonon-limited electrical resistivity", "method": {"name": "Harmonic phonons and their coupling to the electrons by linear response in r²SCAN, without spin–orbit coupling, and then the Boltzmann equation, whose result our own script scales to the converged plasma energy", "program": "dft", "known_error": "In our tests it gave 0.35 to 1.6 times the measured resistivities of 37 compounds, and typically 0.85 times."}, "notes": ["The mesh of phonons stands for a supercell 12 Å wide. The electrons' smearing of 0.4 eV, with which the phonons were calculated, can hide a weak charge-density wave. For the sums over the Fermi surface, the phonons and their coupling were interpolated onto a much denser mesh.", "The resistivity that is given without an axis is the inverse of the conductivity's mean over directions, the mean free path is a mean too, and the plasma energy a root mean square.", "In our tests on 20 superconductors, λ in r²SCAN was typically 1.5 times the value inferred from experiment.", "The remaining notes are on the crystal's structure and ground state.", "A real form can lie above another if it is made at high pressure or temperature. DFT can also misrank two forms, as r²SCAN puts rutile above anatase, and hcp Co above bcc."], "caution": "The crystal's structure or ground state is in some doubt; see the notes after the results.", "values": {"resistivity_300K_microohm_cm": 42, "resistivity_by_axis_300K_microohm_cm": {"a": 42, "c": 41}, "resistivity_rise_300K_percent_per_K": 0.36, "resistivity_77K_microohm_cm": 7.1, "resistivity_of_8nm_wire_along_best_of_three_axes_300K_microohm_cm": 57, "current_weighted_mean_free_path_300K_nm": 3.6, "drude_lifetime_300K_fs": 7.5, "electronic_thermal_conductivity_by_wiedemann_franz_300K_W_per_m_K": 18, "plasma_energy_eV": 4.0, "plasma_energy_by_axis_eV": {"a": 4.0, "c": 4.0}, "root_mean_square_fermi_speed_1e6_m_per_s": 0.34, "states_of_both_spins_at_fermi_level_per_eV_per_atom": 0.65, "electron_phonon_coupling_lambda": 0.59, "transport_electron_phonon_coupling": 0.63, "phonon_energy_below_which_half_of_the_transport_coupling_lies_meV": 13, "phonon_energy_below_which_half_of_the_resistivity_at_77K_lies_meV": 10}, "structure": {"cell": {"a": 5.978, "c": 3.628}, "sites": [["Ni", "3f", 0.2535, 0, 0], ["Pd", "3g", 0.5945, 0, 0.5], ["P", "1b", 0, 0, 0.5], ["P", "2c", "1/3", "2/3", 0]], "relaxed_in": "r²SCAN", "starting_structure": "a calculated one from the Materials Project"}, "ground_state": {"method": "r²SCAN", "program": "dft", "energy_above_hull_meV_per_atom": 47, "magnetic_order": "none"}, "notes_on_the_results": {"notes": ["In μΩ cm, the resistivity is 1207 times the transport coupling, λ_tr, over the square of the plasma energy in eV, times 0.96 for how fully 300 K excites the phonons, and times 0.91 for the rest: the current favours the states that scatter least, and the bands change within kT of the Fermi level. The rise with temperature and the value at 77 K are by Ziman's formula, which at 77 K lay 10 to 80% above the full Boltzmann equation in our tests.", "The wire is a square one along c, the best of three directions at right angles, whose walls scatter every electron diffusely. Wires in other directions may differ: in our two tests on cubic metals, they gave up to 7% more in NiAl, and about twice as much in ReO₃.", "The mean free path isn't scaled to the converged plasma energy, and its convergence with the mesh for the Fermi surface wasn't checked. With an eighth of the points on the mesh for the Fermi surface, the resistivity comes out 1% lower, and the wire's differs by 1%. The density of states on the mesh for the Fermi surface is 6% above the converged one, so λ is probably about as much too high. The figure that is given for the states at the Fermi level is the converged one, and not the mesh's. The phonons' own mesh wasn't refined.", "The remaining notes are on the crystal's structure and ground state.", "Another structure of this formula, one built by analogy with a form of CoPdP, in space group P4/nmm, lies 15 meV per atom below the crystal."]}, "run_times": {"this_property": ["r²SCAN single point, 2 runs (9 atoms): 8 s (112 k-points) and 27 s (1,134 k-points) on 4 vCPUs (AMD EPYC).", "r²SCAN relaxation (9 atoms, 490 k-points, 4 steps): 28 s on 4 vCPUs (AMD EPYC).", "r²SCAN DFPT electron–phonon coupling with its ground state, Boltzmann resistivity and Eliashberg equations (9 atoms, 432 k-points, 16-point q-mesh, 5,488-point fine k- and q-mesh): 9.5 min on 60 vCPUs (Intel Xeon).", "Together these used 9.6 vCPU-hours."]}}